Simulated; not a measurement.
{"formula": "C18H14ClNO2", "space_group": "P2_1", "property": "Bader charges", "method": {"name": "r²SCAN+rVV10, with Bader's analysis of the density", "program": "our DFT code", "known_error": "In our tests on over 100 crystals, our DFT code's and VASP's mean charges of an element differed by 0.01 e in the median, and by about 0.3 e at most, in perchlorates, where our DFT code's match a calculation with all the electrons."}, "notes": ["Sites are numbered by element in the order of the structure's list, and are given only where an element's atoms differ by 0.05 e or more.", "A Bader charge is not an oxidation state: in a salt it's usually smaller, and in an alloy it also counts how the atoms share the space.", "Our own script averages the atoms' charges, and gives any maximum of the density on a bond between two like atoms of a non-metal or metalloid to those atoms.", "The remaining notes are on the crystal's structure and ground state.", "In a crystal of molecules, the gap in r²SCAN+rVV10 was typically 35 to 45% narrower than by G₀W₀ in our tests."], "structure": {"cell": {"a": 11.795, "b": 5.063, "c": 12.126, "beta": 94.8}, "sites": [["C", "2a", 0.0533, 0, 0.2877], ["C", "2a", 0.0595, 0.8133, 0.3703], ["C", "2a", 0.1245, 0.2304, 0.1285], ["C", "2a", 0.1395, 0.0249, 0.2147], ["C", "2a", 0.1533, 0.6425, 0.3827], ["C", "2a", 0.1779, 0.3034, 0.9282], ["C", "2a", 0.1987, 0.5546, 0.9876], ["C", "2a", 0.2112, 0.9729, 0.7858], ["C", "2a", 0.2178, 0.3046, 0.0568], ["C", "2a", 0.2316, 0.8501, 0.2278], ["C", "2a", 0.2395, 0.6606, 0.3107], ["C", "2a", 0.2473, 0.292, 0.4839], ["C", "2a", 0.2518, 0.1911, 0.8478], ["C", "2a", 0.2767, 0.8529, 0.7103], ["C", "2a", 0.3343, 0.246, 0.0867], ["C", "2a", 0.3595, 0.2909, 0.8314], ["C", "2a", 0.3836, 0.9558, 0.6962], ["C", "2a", 0.4254, 0.1745, 0.7553], ["H", "2a", -0.0058, 0.7985, 0.4277], ["H", "2a", 0.0183, 0.6341, 0.721], ["H", "2a", 0.0896, 0.2412, 0.9171], ["H", "2a", 0.1249, 0.6684, 0.0059], ["H", "2a", 0.1275, 0.897, 0.7991], ["H", "2a", 0.2259, 0.1621, 0.5504], ["H", "2a", 0.2587, 0.1765, 0.4097], ["H", "2a", 0.2451, 0.6834, 0.6626], ["H", "2a", 0.2751, 0.664, 0.9737], ["H", "2a", 0.2989, 0.8573, 0.1726], ["H", "2a", 0.3122, 0.5295, 0.3188], ["H", "2a", 0.3249, 0.4014, 0.5091], ["H", "2a", 0.3944, 0.4607, 0.8767], ["H", "2a", 0.5082, 0.2551, 0.7421], ["O", "2a", 0.0332, 0.3447, 0.1104], ["O", "2a", 0.1529, 0.4687, 0.4664], ["N", "2a", 0.4302, 0.2074, 0.1086], ["Cl", "2a", 0.4652, 0.8102, 0.5997]], "relaxed_in": "r²SCAN+rVV10", "starting_structure": "a measured one from the Crystallography Open Database"}, "values": {"mean_charges_e": {"C": 0.15, "H": 0.08, "O": -1.18, "N": -1.27, "Cl": -0.27}, "charges_of_unlike_sites_e": {"C1": -0.02, "C2": -0.01, "C3": 1.02, "C4": -0.03, "C5": 0.54, "C6": -0.02, "C7": -0.04, "C8": -0.04, "C9": 0.02, "C10": -0.04, "C11": -0.03, "C12": 0.42, "C13": 0.0, "C14": 0.0, "C15": 0.93, "C16": -0.02, "C17": 0.03, "C18": 0.03, "H1": 0.1, "H2": 0.07, "H3": 0.11, "H4": 0.12, "H5": 0.09, "H6": 0.06, "H7": 0.05, "H8": 0.07, "H9": 0.08, "H10": 0.07, "H11": 0.08, "H12": 0.05, "H13": 0.1, "H14": 0.07}, "mean_basin_volumes_Å3": {"C": 10.0, "H": 6.2, "O": 15.7, "N": 23.3, "Cl": 31.4}}, "ground_state": {"method": "r²SCAN+rVV10", "program": "our DFT code", "energy_above_hull_meV_per_atom": 287, "magnetic_order": "none"}, "notes_on_the_results": {"notes": ["The basins leave out 2% of the cell, where the density is under 0.001 electrons per bohr³.", "The remaining notes are on the crystal's structure and ground state.", "Its volume ends 7% smaller than in the measured structure from which it began. The calculation leaves out thermal and zero-point expansion."]}, "run_times": {"this_property": ["Our DFT code, r²SCAN+rVV10 single point with Bader charges (72 atoms, 60 k-points): 44 s on 16 vCPUs (AMD EPYC)."]}}